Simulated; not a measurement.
{"formula": "BaLa3Ni2O8", "space_group": "Amm2", "property": "relaxed structure and formation energy", "method": {"name": "r²SCAN+U (U = 2.4 eV on Ni)", "program": "dft", "known_error": "On oxides and halides with a U in our tests, it missed measured formation enthalpies by 0.03 eV per atom and volumes by 1% on average. Its competing phases and elements may have used any of our builds. Put on one zero, their energies agreed within 0.13 meV per atom in nine of ten, but about one magnetic run in fifty ended in another state."}, "notes": ["A learned potential took the relaxation's first steps, and DFT finished it. No distortion of lower symmetry was looked for, except any that an order of spins or orbitals brings, so the crystal may be unstable against one.", "The hull is built from a list of measured and predicted phases of these elements, in the same method. Most of those were relaxed by a learned potential and then loosely by DFT, which in a few left the potential's cell as it was.", "The energies of the metals with a U, and of O₂, F₂ and Cl₂, each have a shift that is fitted to measured formation enthalpies.", "A label such as La1 counts that element's sites, in the structure's order.", "The formation energy is relative to bcc Ba, double hcp La, Ni's fitted energy and O₂'s fitted energy.", "Our list of phases has no other structure of this formula, so none was compared.", "The relaxed crystal is itself among the listed phases, one from the Materials Project.", "In our tests on oxides of divalent Mn or Ni, the gap in r²SCAN with a U was mostly too narrow, by up to 1.8 eV.", "r²SCAN+U can choose the wrong magnetic order, or give one to a crystal that really has none."], "caution": "Some of these results are doubtful; see the notes after them.", "structure": {"cell": {"a": 5.473, "b": 5.439, "c": 12.837}, "sites": [["Ba", "2a", 0, 0, 0], ["La", "2a", 0, 0, 0.2805], ["La", "2b", 0.5, 0, 0.5072], ["La", "2b", 0.5, 0, 0.7838], ["Ni", "2a", 0, 0, 0.642], ["Ni", "2b", 0.5, 0, 0.1405], ["O", "2a", 0, 0, 0.4686], ["O", "2a", 0, 0, 0.8014], ["O", "2b", 0.5, 0, 0.3254], ["O", "2b", 0.5, 0, 0.9695], ["O", "8f", 0.2623, 0.2497, 0.6501]], "relaxed_in": "r²SCAN+U (U = 2.4 eV on Ni)", "before_relaxation": {"source": "a calculated one from the Alexandria database", "space_group": "Amm2", "cell": {"a": 5.522, "b": 5.485, "c": 12.87}, "sites": [["Ba", "2a", 0, 0, 0], ["La", "2a", 0, 0, 0.2809], ["La", "2b", 0.5, 0, 0.507], ["La", "2b", 0.5, 0, 0.7841], ["Ni", "2a", 0, 0, 0.6425], ["Ni", "2b", 0.5, 0, 0.141], ["O", "2a", 0, 0, 0.467], ["O", "2a", 0, 0, 0.8018], ["O", "2b", 0.5, 0, 0.3272], ["O", "2b", 0.5, 0, 0.9682], ["O", "8f", 0.2623, 0.2488, 0.6509]]}}, "values": {"formation_energy_eV_per_atom": -2.831, "energy_above_hull_meV_per_atom": 15, "band_gap_eV": 0.57, "gap_is_direct": true, "least_direct_gap_eV": 0.57, "density_g_per_cm3": 6.95, "volume_Å3_per_atom": 13.65, "magnetic_order": "ferromagnetic", "kind_of_order_is_decided_in_this_method": false, "net_moment_μB_per_formula_unit": 3.0, "dimensions_of_bonding": 3, "is_polar": true, "nearest_neighbours_Å": {"Ni–O": 1.89, "La–O": 2.33, "Ba–O": 2.55}, "neighbours": {"Ba": "9 O (1 at 2.55, 2 at 2.75 and 6 at 2.76 Å)", "La1": "9 O at 2.41 to 2.80 Å", "La2": "9 O (1 at 2.33 and 8 at 2.63 to 2.78 Å)", "La3": "9 O at 2.38 to 2.77 Å", "Ni1": "6 O (4 at 1.98, 1 at 2.05 and 1 at 2.23 Å) [NiO₆ octahedron, uneven bonds, angles 87 to 93°]", "Ni2": "6 O (4 at 1.89, 1 at 2.19 and 1 at 2.37 Å) [NiO₆ octahedron, uneven bonds, angles 86 to 94°]", "O1 and O4": "1 Ni at 2.19 to 2.23 Å, 3 La (1 at 2.38 to 2.41 and 2 at 2.76 to 2.78 Å) and 2 Ba at 2.75 to 2.76 Å", "O2": "1 Ni at 2.05 Å, 1 Ba at 2.55 Å and 4 La (2 at 2.73 and 2 at 2.75 Å)", "O3": "5 La (1 at 2.33, 2 at 2.77 and 2 at 2.80 Å) and 1 Ni at 2.37 Å", "O5": "2 Ni at 1.89 and 1.98 Å (173° apart), 3 La (1 at 2.55, 1 at 2.59 and 1 at 2.63 Å) and 1 Ba at 2.76 Å"}, "shortest_distances_of_other_pairs_Å": {"La–Ni": 3.21, "Ba–Ni": 3.27, "La–La": 3.55, "Ba–La": 3.6, "Ni–Ni": 3.86}, "lowest_mixture_of_other_formulas": [{"formula": "Ba2La4Ni3O12", "space_group": "C2/m", "share_of_atoms": 0.75, "formation_energy_eV_per_atom": -2.779, "structure_is_from": "our own calculations"}, {"formula": "La2O3", "space_group": "P-3m1", "share_of_atoms": 0.179, "formation_energy_eV_per_atom": -3.771, "structure_is_from": "the Materials Project"}, {"formula": "NiO", "space_group": "Fm-3m", "share_of_atoms": 0.071, "formation_energy_eV_per_atom": -1.234, "structure_is_from": "the Materials Project"}], "energy_above_that_mixture_meV_per_atom": 15}, "notes_on_the_results": {"notes": ["Another state ties with parallel spins, which are shown by convention.", "Through its 9 O, Ba shares faces with 5 La and 4 Ni, edges with 4 La, and corners with 4 Ba, 4 La and 1 Ni. Through its 9 O, La1 shares faces with 1 Ba, 4 La and 4 Ni, edges with 2 Ba and 2 La, and corners with 8 La and 1 Ni. Through its 9 O, La2 shares faces with 4 Ba, 1 La and 4 Ni, edges with 4 La, and corners with 8 La and 1 Ni. Through its 9 O, La3 shares faces with 5 La and 4 Ni, edges with 2 Ba and 2 La, and corners with 4 Ba, 4 La and 1 Ni. Through its 6 O, Ni1 shares faces with 2 Ba and 6 La, and corners with 1 Ba, 1 La and 4 Ni (Ni–O–Ni 173°). Through its 6 O, Ni2 shares faces with 2 Ba and 6 La, and corners with 2 La and 4 Ni (Ni–O–Ni 173°).", "The magnetic order is undecided, since the lowest states are too close to rank with confidence.", "Occupations of the d shells' natural orbitals, out of 1 for each spin, with U = 2.4 eV on Ni: Ni1, majority 1.00 × 2, 0.99, 0.97, 0.94 and minority 0.99 × 3, 0.19, 0.17; Ni2, majority 1.00 × 2, 0.99 × 2, 0.75 and minority 1.00, 0.99 × 2, 0.28, 0.20.", "The electrons with a U may settle in several states, and this is the lowest that a search found in this cell.", "The band gap is direct, at the zone-boundary point k = (0, 0.5, 0.5). Both edges of the gap belong to the majority spin. Here k is in the reciprocal axes of the conventional cell."]}, "run_times": {"relaxation_and_ground_state": ["The learned potential PET-OMat, first guess at the structure, which DFT may not use (14 atoms): 13 s on 4 vCPUs (AMD EPYC).", "r²SCAN+U single point, 11 runs: from 14 s (14 atoms, 36 k-points, spin-polarised, light settings) to 52 s (28 atoms, 36 k-points, spin-polarised, light settings) on 4 vCPUs (AMD EPYC), summing to 5.9 min.", "r²SCAN+U single point, 12 runs (spin-polarised): from 15 s (28 atoms, 36 k-points, light settings) to 1.9 min (56 atoms, 64 k-points, light settings) on 16 vCPUs (AMD EPYC), summing to 6.2 min.", "r²SCAN+U search for the lowest filling of the orbitals, 2 runs (14 atoms, 3×3×3 k-mesh, spin-polarised, light settings): 23 to 62 s each on 4 vCPUs (AMD EPYC).", "r²SCAN+U relaxation, 3 runs (spin-polarised): from 25 s (14 atoms, 120 k-points, 6 steps) to 47 s (28 atoms, 60 k-points, 8 steps) on 16 vCPUs (AMD EPYC), summing to 1.7 min.", "r²SCAN+U single point with band energies, 2 runs (14 atoms, 200 k-points, spin-polarised): 18 s (bands at 22 k-points) and 31 s (bands at 134 k-points) on 16 vCPUs (AMD EPYC).", "Together these used 2.8 vCPU-hours."]}}